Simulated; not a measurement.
{"formula": "Fr4HgBi2", "space_group": "R-3m", "property": "effective masses", "method": {"name": "r²SCAN+rVV10 without spin–orbit coupling or phonons, as the bare bands' conductivity masses, averaged over each edge's carriers at 300 K", "program": "The DFT code and BoltzTraP2 26.3.1"}, "notes": ["A carrier's mass is the harmonic mean over directions.", "The distance to the next band is the least at one k-point, among the states within 0.1 eV of the edge.", "Spin–orbit coupling on its heavy atoms can change the masses markedly.", "Coordinates of k are in the reciprocal axes of the conventional cell.", "The remaining notes are on the crystal's structure and ground state.", "Nearly all the compounds of Fr from which the hull is built are copies of like elements' compounds, so a missing competing phase is likelier than usual.", "The ground state's two gaps alone don't show whether spin–orbit coupling has inverted the bands.", "Without spin–orbit coupling, the gap in r²SCAN+rVV10 of a compound of Pb, Bi or Po can be far wider than the real one, as it is in PbTe and Bi₂Te₃.", "With spin–orbit coupling a gap in r²SCAN+rVV10 is usually too narrow, unless the bands are inverted, so it needn't be nearer the real one than the gap without."], "caution": "Some of these results are doubtful; see the notes after them.", "values": {"electron_mass_mₑ": 0.21, "electron_masses_by_direction_mₑ": {"in the ab plane": 0.21, "along c": 0.22}, "electron_density_of_states_mass_mₑ": 0.21, "effective_density_of_conduction_states_at_300_K_per_cm3": 2.3e+18, "conduction_bottom_at": "Γ", "distance_to_the_next_conduction_band_eV": 1.3, "hole_mass_mₑ": 1.0, "hole_masses_by_direction_mₑ": {"in the ab plane": 0.99, "along c": 1.1}, "hole_density_of_states_mass_mₑ": 2.2, "effective_density_of_valence_states_at_300_K_per_cm3": 8.2e+19, "valence_top_at": "zone-boundary point k = (0.5, 0, 0.5)", "distance_to_the_next_valence_band_eV": 0.34}, "structure": {"cell": {"a": 6.604, "c": 32.062}, "sites": [["Fr", "6c", 0, 0, 0.207], ["Fr", "6c", 0, 0, 0.3726], ["Hg", "3a", 0, 0, 0], ["Bi", "6c", 0, 0, 0.0857]], "relaxed_in": "r²SCAN+rVV10", "starting_structure": "a guess, made by putting other elements into another crystal's structure, with its cell estimated from like compounds, by learned potentials and a fit to DFT's volumes"}, "ground_state": {"method": "r²SCAN+rVV10", "program": "dft", "energy_above_hull_meV_per_atom": 0, "magnetic_order": "none"}, "notes_on_the_results": {"notes": ["Spin–orbit coupling may invert these bands, which would make these masses false.", "With spin–orbit coupling the valence top is at Γ, so the holes' masses may differ from these."], "on_the_method": {"known_error": "Spin–orbit coupling takes much of this crystal's gap, so these masses can be far off, which our tests don't cover."}}, "run_times": {"this_property": ["r²SCAN+rVV10 single point with band energies, 2 runs (7 atoms, 64 k-points): 56 s (bands at 29 k-points) and 60 s (bands at 28 k-points) on 4 vCPUs (Intel Xeon).", "r²SCAN+rVV10 single point with band energies, 4 runs (7 atoms, 64 k-points): from 33 s (bands at 155 k-points) to 58 s (bands at 320 k-points) on 16 vCPUs (Intel Xeon), summing to 3.1 min.", "BoltzTraP2, band interpolation and Boltzmann transport (7 atoms, 4 bands, 349 irreducible k-points): 10 s on 4 vCPUs (Intel Xeon).", "Together these used 57 vCPU-minutes."]}}